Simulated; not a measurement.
{"formula": "Y4SnTe3", "space_group": "I4/mmm", "property": "Bader charges", "method": {"name": "r²SCAN+rVV10, with Bader's analysis of the density", "program": "our DFT code", "known_error": "In our tests on over 100 crystals, our DFT code's and VASP's mean charges of an element differed by 0.01 e in the median, and by about 0.3 e at most, in perchlorates, where our DFT code's match a calculation with all the electrons."}, "notes": ["A Bader charge is not an oxidation state: in a salt it's usually smaller, and in an alloy it also counts how the atoms share the space.", "Our own script averages the atoms' charges, and gives any maximum of the density on a bond between two like atoms of a non-metal or metalloid to those atoms.", "Electrons between the atoms, as in an electride, count as an atom's unless the density has a maximum there.", "The values leave out spin–orbit coupling."], "structure": {"cell": {"a": 6.15, "c": 12.377}, "sites": [["Y", "4c", 0, 0.5, 0], ["Y", "4e", 0, 0, 0.2422], ["Sn", "2a", 0, 0, 0], ["Te", "2b", 0, 0, 0.5], ["Te", "4d", 0, 0.5, 0.25]], "relaxed_in": "r²SCAN+rVV10", "starting_structure": "a calculated one from the Alexandria database"}, "values": {"mean_charges_e": {"Y": 1.66, "Sn": -2.02, "Te": -1.54}, "mean_basin_volumes_Å3": {"Y": 17.3, "Sn": 42.7, "Te": 40.8}}, "ground_state": {"method": "r²SCAN+rVV10", "program": "our DFT code", "energy_above_hull_meV_per_atom": 0, "magnetic_order": "none"}, "run_times": {"this_property": ["Our DFT code, r²SCAN+rVV10 single point with Bader charges (8 atoms, 392 k-points): 25 s on 4 vCPUs (AMD EPYC)."]}}